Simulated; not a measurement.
{"series": "β-Hydride elimination from NHMe in M(NHMe)3, in the gas", "what_changes": "the central atom, M", "about": "These values are gathered from the members' own records, and the series may have further members that aren't given here. A pair of members is compared in the methods that have both. The methods disagree on it if two put it in opposite orders, each by more than any stated margin, and it's otherwise too close to tell if one is within that margin. Signs are counted likewise. A percentage is null where the mean size is within the margin. Agreement between methods doesn't show that they're right.", "quantities": [{"quantity": "the reaction's enthalpy at 298 K, in kJ/mol", "methods_and_checks": ["Single points, in Gaussian bases, on PBE0-D3(BJ) structures, with shared vibrational and spin–orbit terms. CCSD(T) is in a triple-zeta basis, with MP2's correction to quadruple zeta. A member may never have been made. The check that follows covers only the members that are marked as within it. On 16 measured enthalpies of reductive elimination (of H2, CH4, SiH4 or a halogen, mostly from groups 13 and 14), ωB97M-V is off by a mean of 11 kJ/mol (3.7%), and passes the marks that were set beforehand."], "members": [{"member": "Sc(NHMe)3", "ωB97M-V": 205.0, "PBE0-D3(BJ)": 222.0, "r²SCAN-D4": 219.4, "ωB97M(2)": 210.5, "CCSD(T)": 210.2}, {"member": "Y(NHMe)3", "ωB97M-V": 198.8, "PBE0-D3(BJ)": 214.8, "r²SCAN-D4": 210.1, "ωB97M(2)": 202.7, "CCSD(T)": 200.5}, {"member": "La(NHMe)3", "ωB97M-V": 199.3, "PBE0-D3(BJ)": 213.6, "r²SCAN-D4": 210.4, "ωB97M(2)": 203.2, "CCSD(T)": 199.1}, {"member": "B(NHMe)3", "ωB97M-V": 176.4, "PBE0-D3(BJ)": 188.3, "r²SCAN-D4": 181.5, "ωB97M(2)": 174.8, "CCSD(T)": 169.9}, {"member": "Al(NHMe)3", "ωB97M-V": 177.4, "PBE0-D3(BJ)": 188.0, "r²SCAN-D4": 184.7, "ωB97M(2)": 175.8, "CCSD(T)": 174.3}, {"member": "Ga(NHMe)3", "ωB97M-V": 120.6, "PBE0-D3(BJ)": 132.7, "r²SCAN-D4": 125.0, "ωB97M(2)": 122.6, "CCSD(T)": 120.9}, {"member": "In(NHMe)3", "ωB97M-V": 90.7, "PBE0-D3(BJ)": 103.4, "r²SCAN-D4": 97.8, "ωB97M(2)": 94.7, "CCSD(T)": 92.7}, {"member": "P(NHMe)3", "ωB97M-V": 129.6, "PBE0-D3(BJ)": 138.8, "r²SCAN-D4": 134.0, "ωB97M(2)": 129.9, "CCSD(T)": 124.1}, {"member": "As(NHMe)3", "ωB97M-V": 113.2, "PBE0-D3(BJ)": 124.0, "r²SCAN-D4": 119.7, "ωB97M(2)": 115.6, "CCSD(T)": 109.7}, {"member": "Sb(NHMe)3", "ωB97M-V": 117.7, "PBE0-D3(BJ)": 128.6, "r²SCAN-D4": 126.7, "ωB97M(2)": 120.6, "CCSD(T)": 115.8}, {"member": "Bi(NHMe)3", "ωB97M-V": 103.1, "PBE0-D3(BJ)": 115.5, "r²SCAN-D4": 113.5, "ωB97M(2)": 108.2, "CCSD(T)": 103.2}], "agreement": {"margin": 4.0, "all methods": {"on_each_member's_sign": {"agree": 11, "disagree": 0}, "on_each_pair's_order": {"agree": 51, "disagree": 0, "too_close_to_tell": 4}}, "PBE0-D3(BJ) against ωB97M-V": {"on_each_member's_sign": {"agree": 11, "disagree": 0}, "on_each_pair's_order": {"agree": 52, "disagree": 0, "too_close_to_tell": 3}, "mean_difference": 12.5, "mean_absolute_difference_as_percent_of_the_mean_size": 8.5, "mean_absolute_difference_in_changes_between_members_as_percent_of_their_mean_size": 5.4}, "r²SCAN-D4 against ωB97M-V": {"on_each_member's_sign": {"agree": 11, "disagree": 0}, "on_each_pair's_order": {"agree": 52, "disagree": 0, "too_close_to_tell": 3}, "mean_difference": 8.27, "mean_absolute_difference_as_percent_of_the_mean_size": 5.6, "mean_absolute_difference_in_changes_between_members_as_percent_of_their_mean_size": 7.6}, "ωB97M(2) against ωB97M-V": {"on_each_member's_sign": {"agree": 11, "disagree": 0}, "on_each_pair's_order": {"agree": 52, "disagree": 0, "too_close_to_tell": 3}, "mean_difference": 2.44, "mean_absolute_difference_as_percent_of_the_mean_size": 2.0, "mean_absolute_difference_in_changes_between_members_as_percent_of_their_mean_size": 5.7}, "CCSD(T) against ωB97M-V": {"on_each_member's_sign": {"agree": 11, "disagree": 0}, "on_each_pair's_order": {"agree": 51, "disagree": 0, "too_close_to_tell": 4}, "mean_difference": -1.04, "mean_absolute_difference_as_percent_of_the_mean_size": 1.8, "mean_absolute_difference_in_changes_between_members_as_percent_of_their_mean_size": 8.1}}}, {"quantity": "the saddle point's enthalpy over the separate reactants at 298 K, in kJ/mol", "methods_and_checks": ["Single points, in Gaussian bases, on PBE0-D3(BJ) structures, with shared vibrational and spin–orbit terms. CCSD(T) is in a triple-zeta basis, with MP2's correction to quadruple zeta. A member may never have been made. The check that follows covers only the members that are marked as within it. A check on 9 measured activation energies (of β-hydride elimination from alkyls of B, Al and Ga, and of the decay of SiH4, Si2H6 and GeH4) missed its marks, as only 5 gave a saddle in PBE0. With ωB97M-V added for such saddles, 9 of the same cases give one, and ωB97M-V is off by a mean of 10 kJ/mol (6.3%), and most on Si2H6, whose saddle lies under its products. Its changes between like molecules are 83% off, and too few are clear for a verdict."], "members": [{"member": "Sc(NHMe)3", "note": "In enthalpy the saddle lies below the separate products, so parting those takes more than this barrier.", "ωB97M-V": 127.0, "PBE0-D3(BJ)": 137.1, "r²SCAN-D4": 128.7, "ωB97M(2)": 128.8, "CCSD(T)": 124.3}, {"member": "Y(NHMe)3", "note": "In enthalpy the saddle lies below the separate products, so parting those takes more than this barrier.", "ωB97M-V": 113.8, "PBE0-D3(BJ)": 125.4, "r²SCAN-D4": 114.9, "ωB97M(2)": 116.7, "CCSD(T)": 113.7}, {"member": "La(NHMe)3", "note": "In enthalpy the saddle lies below the separate products, so parting those takes more than this barrier.", "ωB97M-V": 122.2, "PBE0-D3(BJ)": 135.7, "r²SCAN-D4": 130.4, "ωB97M(2)": 124.4, "CCSD(T)": 120.3}, {"member": "B(NHMe)3", "ωB97M-V": 317.0, "PBE0-D3(BJ)": 316.8, "r²SCAN-D4": 309.7, "ωB97M(2)": 319.0, "CCSD(T)": 317.2}, {"member": "Al(NHMe)3", "ωB97M-V": 189.5, "PBE0-D3(BJ)": 185.0, "r²SCAN-D4": 175.0, "ωB97M(2)": 193.2, "CCSD(T)": 193.3}, {"member": "Ga(NHMe)3", "ωB97M-V": 197.6, "PBE0-D3(BJ)": 193.0, "r²SCAN-D4": 178.8, "ωB97M(2)": 200.1, "CCSD(T)": 198.0}, {"member": "In(NHMe)3", "ωB97M-V": 165.7, "PBE0-D3(BJ)": 161.7, "r²SCAN-D4": 146.3, "ωB97M(2)": 168.4, "CCSD(T)": 165.9}, {"member": "P(NHMe)3", "ωB97M-V": 281.1, "PBE0-D3(BJ)": 258.6, "r²SCAN-D4": 248.1, "ωB97M(2)": 280.5, "CCSD(T)": 273.9}, {"member": "As(NHMe)3", "ωB97M-V": 225.9, "PBE0-D3(BJ)": 204.7, "r²SCAN-D4": 188.9, "ωB97M(2)": 226.3, "CCSD(T)": 221.6}, {"member": "Sb(NHMe)3", "ωB97M-V": 207.1, "PBE0-D3(BJ)": 190.2, "r²SCAN-D4": 177.8, "ωB97M(2)": 207.6, "CCSD(T)": 203.4}, {"member": "Bi(NHMe)3", "ωB97M-V": 186.1, "PBE0-D3(BJ)": 171.6, "r²SCAN-D4": 160.7, "ωB97M(2)": 187.6, "CCSD(T)": 185.3}], "agreement": {"margin": 4.0, "all methods": {"on_each_member's_sign": {"agree": 11, "disagree": 0}, "on_each_pair's_order": {"agree": 50, "disagree": 0, "too_close_to_tell": 5}}, "PBE0-D3(BJ) against ωB97M-V": {"on_each_member's_sign": {"agree": 11, "disagree": 0}, "on_each_pair's_order": {"agree": 52, "disagree": 0, "too_close_to_tell": 3}, "mean_difference": -4.84, "mean_absolute_difference_as_percent_of_the_mean_size": 5.8, "mean_absolute_difference_in_changes_between_members_as_percent_of_their_mean_size": 20.6}, "r²SCAN-D4 against ωB97M-V": {"on_each_member's_sign": {"agree": 11, "disagree": 0}, "on_each_pair's_order": {"agree": 50, "disagree": 0, "too_close_to_tell": 5}, "mean_difference": -15.8, "mean_absolute_difference_as_percent_of_the_mean_size": 9.2, "mean_absolute_difference_in_changes_between_members_as_percent_of_their_mean_size": 24.3}, "ωB97M(2) against ωB97M-V": {"on_each_member's_sign": {"agree": 11, "disagree": 0}, "on_each_pair's_order": {"agree": 54, "disagree": 0, "too_close_to_tell": 1}, "mean_difference": 1.78, "mean_absolute_difference_as_percent_of_the_mean_size": 1.0, "mean_absolute_difference_in_changes_between_members_as_percent_of_their_mean_size": 2.0}, "CCSD(T) against ωB97M-V": {"on_each_member's_sign": {"agree": 11, "disagree": 0}, "on_each_pair's_order": {"agree": 53, "disagree": 0, "too_close_to_tell": 2}, "mean_difference": -1.46, "mean_absolute_difference_as_percent_of_the_mean_size": 1.2, "mean_absolute_difference_in_changes_between_members_as_percent_of_their_mean_size": 4.6}}}]}